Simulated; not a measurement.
{"series": "on bare InP(110): M(NMe₂)₄ dissociates at its bond to NMe₂", "what_changes": "the central atom M", "about": "These values are gathered from the members' own records, and the series may have further members that aren't given here. A pair of members is compared in the methods that have both. The methods disagree on it if two put it in opposite orders, each by more than any stated margin, and it's otherwise too close to tell if one is within that margin. Signs are counted likewise. A percentage is null where the mean size is within the margin. Agreement between methods doesn't show that they're right.", "quantities": [{"quantity": "the adsorption energy, in eV", "methods_and_checks": ["Plane-wave PAW DFT on slabs in the DFT code, with no zero-point terms. A learned potential proposed the structures, r²SCAN+rVV10 converged them, and any other method is a single point on those. This sort of step missed our check against measurements. Against 2 measured activation energies of water's and methanol's sticking on Si(001), with zero-point terms added, r²SCAN+rVV10 was off by 0.45 eV on average (123% of their mean size), and too low in each. On the same structures the error was 0.27 eV (74%) in HSE06-D3(BJ), 0.33 eV (92%) in rev-vdW-DF2, 0.15 eV (40%) in RPBE. An apparent activation energy of sticking is only a rough measure of the saddle's energy from the gas. No precursor was checked. RPBE has no dispersion term, so can put a state that dispersion binds, as it does a large adsorbed molecule, far too high. The methods' agreement is therefore also counted without it."], "members": [{"member": "Hf", "note": "Its own record lists a doubt.", "r²SCAN+rVV10": -2.12, "HSE06-D3(BJ)": -2.29, "rev-vdW-DF2": -1.65, "RPBE": 0.5, "ωB97M-V": -2.28}, {"member": "Ti", "note": "Its own record lists a doubt. Its path starts with one bond already parted, for which no saddle was located.", "r²SCAN+rVV10": -1.63, "HSE06-D3(BJ)": -1.75, "rev-vdW-DF2": -1.21, "RPBE": 0.91, "ωB97M-V": -1.7}], "agreement": {"margin": 0.03, "all methods but RPBE": {"on_each_member's_sign": {"agree": 2, "disagree": 0}, "on_each_pair's_order": {"agree": 1, "disagree": 0}}, "all methods": {"on_each_member's_sign": {"agree": 0, "disagree": 2}, "on_each_pair's_order": {"agree": 1, "disagree": 0}}, "HSE06-D3(BJ) against r²SCAN+rVV10": {"on_each_member's_sign": {"agree": 2, "disagree": 0}, "on_each_pair's_order": {"agree": 1, "disagree": 0}, "mean_difference": -0.145, "mean_absolute_difference_as_percent_of_the_mean_size": 7.7, "mean_absolute_difference_in_changes_between_members_as_percent_of_their_mean_size": 10.2}, "rev-vdW-DF2 against r²SCAN+rVV10": {"on_each_member's_sign": {"agree": 2, "disagree": 0}, "on_each_pair's_order": {"agree": 1, "disagree": 0}, "mean_difference": 0.445, "mean_absolute_difference_as_percent_of_the_mean_size": 23.7, "mean_absolute_difference_in_changes_between_members_as_percent_of_their_mean_size": 10.2}, "ωB97M-V against r²SCAN+rVV10": {"on_each_member's_sign": {"agree": 2, "disagree": 0}, "on_each_pair's_order": {"agree": 1, "disagree": 0}, "mean_difference": -0.115, "mean_absolute_difference_as_percent_of_the_mean_size": 6.1, "mean_absolute_difference_in_changes_between_members_as_percent_of_their_mean_size": 18.4}, "RPBE against r²SCAN+rVV10": {"on_each_member's_sign": {"agree": 0, "disagree": 2}, "on_each_pair's_order": {"agree": 1, "disagree": 0}, "mean_difference": 2.58, "mean_absolute_difference_as_percent_of_the_mean_size": 137.6, "mean_absolute_difference_in_changes_between_members_as_percent_of_their_mean_size": 16.3}}}, {"quantity": "the reaction energy, in eV", "methods_and_checks": ["Plane-wave PAW DFT on slabs in the DFT code, with no zero-point terms. A learned potential proposed the structures, r²SCAN+rVV10 converged them, and any other method is a single point on those. This sort of step missed our check against measurements. Against 2 measured activation energies of water's and methanol's sticking on Si(001), with zero-point terms added, r²SCAN+rVV10 was off by 0.45 eV on average (123% of their mean size), and too low in each. On the same structures the error was 0.27 eV (74%) in HSE06-D3(BJ), 0.33 eV (92%) in rev-vdW-DF2, 0.15 eV (40%) in RPBE. An apparent activation energy of sticking is only a rough measure of the saddle's energy from the gas. No precursor was checked. RPBE has no dispersion term, so can put a state that dispersion binds, as it does a large adsorbed molecule, far too high. The methods' agreement is therefore also counted without it."], "members": [{"member": "Hf", "note": "Its own record lists a doubt.", "r²SCAN+rVV10": -1.53, "HSE06-D3(BJ)": -1.8, "rev-vdW-DF2": -1.13, "RPBE": 0.96, "ωB97M-V": -1.65}, {"member": "Ti", "note": "Its own record lists a doubt. In RPBE another of its products lies lower.", "r²SCAN+rVV10": -1.16, "HSE06-D3(BJ)": -1.41, "rev-vdW-DF2": -0.8, "RPBE": 1.16}], "agreement": {"margin": 0.03, "all methods but RPBE": {"on_each_member's_sign": {"agree": 2, "disagree": 0}, "on_each_pair's_order": {"agree": 1, "disagree": 0}}, "all methods": {"on_each_member's_sign": {"agree": 0, "disagree": 2}, "on_each_pair's_order": {"agree": 1, "disagree": 0}}, "HSE06-D3(BJ) against r²SCAN+rVV10": {"on_each_member's_sign": {"agree": 2, "disagree": 0}, "on_each_pair's_order": {"agree": 1, "disagree": 0}, "mean_difference": -0.26, "mean_absolute_difference_as_percent_of_the_mean_size": 19.3, "mean_absolute_difference_in_changes_between_members_as_percent_of_their_mean_size": 5.4}, "rev-vdW-DF2 against r²SCAN+rVV10": {"on_each_member's_sign": {"agree": 2, "disagree": 0}, "on_each_pair's_order": {"agree": 1, "disagree": 0}, "mean_difference": 0.38, "mean_absolute_difference_as_percent_of_the_mean_size": 28.3, "mean_absolute_difference_in_changes_between_members_as_percent_of_their_mean_size": 10.8}, "RPBE against r²SCAN+rVV10": {"on_each_member's_sign": {"agree": 0, "disagree": 2}, "on_each_pair's_order": {"agree": 1, "disagree": 0}, "mean_difference": 2.41, "mean_absolute_difference_as_percent_of_the_mean_size": 178.8, "mean_absolute_difference_in_changes_between_members_as_percent_of_their_mean_size": 45.9}}}]}